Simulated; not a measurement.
{"formula": "TiRhSi", "space_group": "P-62m", "property": "orbital make-up of the electronic states", "method": {"name": "r²SCAN, with Löwdin's projections of the states", "program": "our DFT code", "known_error": "In our tests on 61 crystals, our DFT code and VASP agreed within 0.05 eV on a centre and 1 point on a share nine times in ten, but another choice of orbitals often changes a share by 10 to 60% of itself, and typically moves a centre by 0.1 eV, or by 0.3 for an early metal's d and 0.7 for a metal's p."}, "notes": ["Our DFT code projects the states on free atoms' orbitals, made orthogonal by Löwdin's method, and our own script averages over energy, so counts and shares are approximate.", "A shell's centre is the mean energy of the middle 80% of its filled states, over all its element's atoms, and its marks are the means around their 10% and 90% points. Its count includes its share of the bonds, so a formally empty shell has one too.", "Energies are from the Fermi level, and states are counted down to −12 eV, or −17 for Ti 3d and Si 3p. A shell may have gaps between its marks, so its centre is a mean and needn't be a level. Weight in a distant band can pull a mark far out, and the centre too.", "Densities of states are of both spins, and are converged to about 5%, except beside narrow peaks and in dips. Those at the Fermi level are averaged over about 0.1 eV, so beside a steep edge they take in its tail.", "The rest of the states lies in shells that aren't named, such as most elements' outer s, or in no orbital, as between the atoms. Most metals' empty p shells aren't projected on, so their neighbours' counts and shares take in part of that weight."], "caution": "The crystal's structure or ground state is in some doubt; see the notes after the results.", "values": {"filled_shells": {"Ti 3d": {"electrons_per_atom": 2.9, "centre_eV": -2.15, "lower_mark_eV": -5.5, "upper_mark_eV": -0.3}, "Rh 4d": {"electrons_per_atom": 8.3, "centre_eV": -3.47, "lower_mark_eV": -5.7, "upper_mark_eV": -1.4}, "Si 3p": {"electrons_per_atom": 3.0, "centre_eV": -3.81, "lower_mark_eV": -5.9, "upper_mark_eV": -1.1}}, "states_at_the_fermi_level_per_eV_per_atom": 0.75, "mean_states_per_eV_per_atom_in_ranges_from_the_fermi_level": {"−1.5 to 0 eV": 0.6, "−0.3 to 0 eV": 0.59, "0 to 0.3 eV": 0.79, "0 to 1.5 eV": 0.89}, "shares_at_the_fermi_level_percent": {"Ti 3d": 53, "Rh 4d": 30, "Si 3p": 9, "the rest": 8}, "states_at_the_fermi_level_per_eV_per_atom_of_its_element": {"Ti 3d": 1.2, "Rh 4d": 0.68, "Si 3p": 0.2}}, "structure": {"cell": {"a": 6.277, "c": 3.773}, "sites": [["Ti", "3f", 0.4284, 0, 0], ["Rh", "3g", 0.748, 0, 0.5], ["Si", "1a", 0, 0, 0], ["Si", "2d", "1/3", "2/3", 0.5]], "relaxed_in": "r²SCAN", "starting_structure": "a calculated one from the Alexandria database"}, "ground_state": {"method": "r²SCAN", "program": "our DFT code", "energy_above_hull_meV_per_atom": 22, "magnetic_order": "none"}, "notes_on_the_results": {"notes": ["Within 1.5 eV of the Fermi level the density of states, per eV and atom and averaged over about 0.1 eV, is highest (1.31) at +1.15 eV. Within 1.5 eV of the Fermi level it is lowest (0.40) at −0.70 eV.", "The remaining notes are on the crystal's structure and ground state.", "The crystal lies 22 meV per atom above another structure of this formula, one from the Materials Project in space group Pnma."]}, "run_times": {"this_property": ["Our DFT code, r²SCAN single point with density of states (9 atoms, 490 k-points, 2,448-point k-mesh for the density of states): 71 s on 4 vCPUs (Intel Xeon)."]}}